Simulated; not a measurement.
{"formula": "C10H4N2S6", "space_group": "P-1", "property": "electric field gradients and quadrupole couplings", "method": {"name": "r²SCAN+rVV10", "program": "dft", "known_error": "In our tests on 74 crystals, 83 quadrupole couplings of various elements lay typically 10% from the measured ones, and within 25% four times in five, though small ones can be far off."}, "notes": ["The gradients are for atoms at rest. Vzz is the tensor's principal value of largest size. A coupling is the size of eQVzz/h, for the isotope's tabulated quadrupole moment Q (Stone, IAEA, INDC(NDS)-0833, 2021). A site's number counts its element's sites in the structure's order.", "Our tests had no ²H, and no ¹⁴N in a molecule. Where water or a CH₃, NH₃ or NH₄ group turns, a measured coupling is an average, and can be far smaller."], "caution": "Some of these results are doubtful; see the notes after them.", "values": {"sites": {"C1": {"Vzz_1e21_V_per_m2": -2.91, "asymmetry": 0.07}, "C2": {"Vzz_1e21_V_per_m2": 0.95, "asymmetry": 0.65}, "C3": {"Vzz_1e21_V_per_m2": 3.09, "asymmetry": 0.54}, "C4": {"Vzz_1e21_V_per_m2": 2.25, "asymmetry": 0.18}, "C5": {"Vzz_1e21_V_per_m2": 1.89, "asymmetry": 0.28}, "C6": {"Vzz_1e21_V_per_m2": 1.06, "asymmetry": 0.3}, "C7": {"Vzz_1e21_V_per_m2": 2.68, "asymmetry": 0.59}, "C8": {"Vzz_1e21_V_per_m2": 1.93, "asymmetry": 0.25}, "C9": {"Vzz_1e21_V_per_m2": -3.03, "asymmetry": 0.08}, "C10": {"Vzz_1e21_V_per_m2": 2.85, "asymmetry": 0.43}, "H1": {"Vzz_1e21_V_per_m2": 2.64, "asymmetry": 0.03, "isotope": "2H", "quadrupole_coupling_size_MHz": 0.182, "highest_NQR_line_MHz": 0.138}, "H2": {"Vzz_1e21_V_per_m2": 2.77, "asymmetry": 0.03, "isotope": "2H", "quadrupole_coupling_size_MHz": 0.192, "highest_NQR_line_MHz": 0.145}, "H3": {"Vzz_1e21_V_per_m2": 2.66, "asymmetry": 0.04, "isotope": "2H", "quadrupole_coupling_size_MHz": 0.184, "highest_NQR_line_MHz": 0.14}, "H4": {"Vzz_1e21_V_per_m2": 2.73, "asymmetry": 0.03, "isotope": "2H", "quadrupole_coupling_size_MHz": 0.189, "highest_NQR_line_MHz": 0.143}, "N1": {"Vzz_1e21_V_per_m2": -8.21, "asymmetry": 0.17, "Vzz_axis": "towards a neighbouring C", "isotope": "14N", "quadrupole_coupling_size_MHz": 4.06, "highest_NQR_line_MHz": 3.22}, "N2": {"Vzz_1e21_V_per_m2": -8.32, "asymmetry": 0.23, "Vzz_axis": "towards a neighbouring C", "isotope": "14N", "quadrupole_coupling_size_MHz": 4.11, "highest_NQR_line_MHz": 3.32}, "S1": {"Vzz_1e21_V_per_m2": -22.7, "asymmetry": 0.86, "isotope": "33S", "quadrupole_coupling_size_MHz": 38.1, "highest_NQR_line_MHz": 21.3}, "S2": {"Vzz_1e21_V_per_m2": -25.3, "asymmetry": 0.74, "isotope": "33S", "quadrupole_coupling_size_MHz": 42.4, "highest_NQR_line_MHz": 23.0}, "S3": {"Vzz_1e21_V_per_m2": -21.9, "asymmetry": 0.9, "isotope": "33S", "quadrupole_coupling_size_MHz": 36.8, "highest_NQR_line_MHz": 20.7}, "S4": {"Vzz_1e21_V_per_m2": -22.2, "asymmetry": 0.86, "isotope": "33S", "quadrupole_coupling_size_MHz": 37.3, "highest_NQR_line_MHz": 20.8}, "S5": {"Vzz_1e21_V_per_m2": -22.9, "asymmetry": 0.85, "isotope": "33S", "quadrupole_coupling_size_MHz": 38.4, "highest_NQR_line_MHz": 21.4}, "S6": {"Vzz_1e21_V_per_m2": -24.7, "asymmetry": 0.77, "isotope": "33S", "quadrupole_coupling_size_MHz": 41.4, "highest_NQR_line_MHz": 22.6}}}, "structure": {"cell": {"a": 6.77, "b": 7.315, "c": 13.372, "alpha": 76.23, "beta": 88.29, "gamma": 71.07}, "sites": [["C", "2i", 0.0071, 0.4521, 0.3093], ["C", "2i", 0.0255, 0.5507, 0.207], ["C", "2i", 0.0442, 0.2646, 0.9842], ["C", "2i", 0.1277, 0.1667, 0.0804], ["C", "2i", 0.1791, 0.9672, 0.272], ["C", "2i", 0.2133, 0.5662, 0.1732], ["C", "2i", 0.3192, 0.848, 0.472], ["C", "2i", 0.3698, 0.9782, 0.2451], ["C", "2i", 0.3976, 0.4909, 0.2361], ["C", "2i", 0.467, 0.2564, 0.5626], ["H", "2i", 0.293, 0.7674, 0.5482], ["H", "2i", 0.3005, 1.0004, 0.4748], ["H", "2i", 0.3433, 0.2774, 0.5059], ["H", "2i", 0.4558, 0.4015, 0.5745], ["N", "2i", 0.0045, 0.3663, 0.3939], ["N", "2i", 0.4468, 0.5691, 0.7145], ["S", "2i", 0.0269, 0.9102, 0.822], ["S", "2i", 0.1072, 0.8536, 0.3908], ["S", "2i", 0.1862, 0.3495, 0.8817], ["S", "2i", 0.2246, 0.6809, 0.0445], ["S", "2i", 0.3905, 0.1081, 0.1184], ["S", "2i", 0.3966, 0.1122, 0.6798]], "relaxed_in": "r²SCAN+rVV10", "starting_structure": "a measured one from the Crystallography Open Database"}, "ground_state": {"method": "r²SCAN+rVV10", "program": "dft", "energy_above_hull_meV_per_atom": 381, "magnetic_order": "none"}, "notes_on_the_results": {"notes": ["By Löwdin's projections, N1's p orbital along the axis of Vzz holds 1.49 electrons, and the two across it 1.09 each on average; N2's p orbital along the axis of Vzz holds 1.48 electrons, and the two across it 1.09 each on average. These counts move charge from anions to cations, so they compare only between sites with like neighbours, and to about 0.03 electron. In our tests such counts followed large changes of a gradient, but not always those of about 10%.", "Where the asymmetry is near 1, Vzz's sign and axis say little.", "The remaining notes are on the crystal's structure and ground state.", "Its volume ends 6% smaller than in the measured structure from which it began. The calculation leaves out thermal and zero-point expansion.", "In r²SCAN+rVV10, a gap as narrow as this crystal's is often half the real one, or less."]}, "run_times": {"this_property": ["r²SCAN+rVV10 single point with electric field gradients (44 atoms, 80 k-points): 25 s on 16 vCPUs (AMD EPYC).", "r²SCAN+rVV10 single point (44 atoms, 80 k-points): 39 s on 16 vCPUs (AMD EPYC).", "Together these used 17 vCPU-minutes."]}}